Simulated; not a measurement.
{"formula": "DyMg3", "space_group": "Fm-3m", "property": "relaxed structure and formation energy", "method": {"name": "r²SCAN", "program": "our DFT code", "known_error": "On compounds of trivalent lanthanides with 4f in the core in our tests, it missed measured volumes by 1.5% and five formation enthalpies by 0.1 eV per atom on average. Its competing phases and elements may have used one too. Put on one zero, their energies agreed within 0.13 meV per atom in nine of ten, but about one magnetic run in fifty ended in another state."}, "notes": ["A learned potential took the relaxation's first steps, and DFT finished it. No distortion of lower symmetry was looked for, except any that an order of spins or orbitals brings, so the crystal may be unstable against one.", "The hull is built from a list of measured and predicted phases of these elements, in the same method. Most of those were relaxed by a learned potential and then loosely by DFT, which in a few left the potential's cell as it was.", "The states at the Fermi level are averaged over about 0.1 eV.", "A label such as Mg1 counts that element's sites, in the structure's order.", "Dy is calculated as trivalent, with its 4f electrons held in the core, so their moment and levels are left out. Its PAW file is pslibrary's, regenerated with an added f projector that was set by agreement with VASP."], "values": {"formation_energy_eV_per_atom": -0.09, "energy_above_hull_meV_per_atom": 0, "band_gap_eV": 0.0, "states_at_fermi_level_per_eV_per_atom": 0.46, "unenhanced_sommerfeld_coefficient_mJ_per_K2_per_mol_of_atoms": 1.07, "density_g_per_cm3": 4.04, "volume_Å3_per_atom": 24.22, "magnetic_order_without_4f_moments": "none", "dimensions_of_bonding": 3, "is_polar": false, "nearest_neighbours_Å": {"Dy–Mg": 3.16, "Mg–Mg": 3.16}, "neighbours": {"Dy": "14 Mg (8 at 3.16 and 6 at 3.65 Å)", "Mg1": "8 Mg at 3.16 Å and 6 Dy at 3.65 Å", "Mg2": "10 Mg (4 at 3.16 and 6 at 3.65 Å) and 4 Dy at 3.16 Å"}, "lowest_mixture_of_other_formulas": [{"formula": "Dy5Mg24", "space_group": "I-43m", "share_of_atoms": 0.518, "formation_energy_eV_per_atom": -0.053, "structure_is_from": "the Materials Project"}, {"formula": "DyMg2", "space_group": "P6_3/mmc", "share_of_atoms": 0.482, "formation_energy_eV_per_atom": -0.089, "structure_is_from": "the Materials Project"}], "energy_above_that_mixture_meV_per_atom": -19}, "measured": ["Measured at an unlisted temperature: a = 7.267 Å (Krypiakewytsch and Evdokimenko, Zeitschrift für anorganische und allgemeine Chemie 355, 104, 1967; COD 1524761). The relaxed volume is 0.9% larger.", "Measured: volume 23.99 Å³/atom (diffraction).", "Measured: volume 24.27 Å³/atom (diffraction)."], "structure": {"cell": {"a": 7.29}, "sites": [["Dy", "4a", 0, 0, 0], ["Mg", "4b", 0.5, 0.5, 0.5], ["Mg", "8c", 0.25, 0.25, 0.25]], "relaxed_in": "r²SCAN", "before_relaxation": {"source": "a measured one from the Crystallography Open Database", "space_group": "Fm-3m", "cell": {"a": 7.267}, "sites": [["Dy", "4a", 0, 0, 0], ["Mg", "4b", 0.5, 0.5, 0.5], ["Mg", "8c", 0.25, 0.25, 0.25]]}}, "notes_on_the_results": {"notes": ["The formation energy is relative to hcp Dy (with weak ferromagnetic 5d moments in r²SCAN; another order or stacking of that metal may lie slightly lower) and hcp Mg.", "Learned potentials relaxed some other structures of this formula and put them higher, and DFT didn't calculate them, so one may still be lower. The nearest are in space groups P6_3/mmc, P4/mmm and Pm-3m, and are estimated to lie about 10, 35 and 40 meV per atom higher.", "The relaxed crystal is itself among the listed phases, one from the Materials Project, and the Materials Project or the COD lists a sample in its space group.", "Formation energies here have false steps from one lanthanide to the next. The energy above the hull mostly cancels these steps. These calculations overstate the lanthanides' contraction. In our r²SCAN tests against measured cells, insulators' volumes were typically 2% too large with Pr or Nd and 1 to 2% too small with Dy to Tm, against 0.5% too large with Y, La or Lu.", "No lower state came from starting with parallel or opposed spins."]}, "run_times": {"relaxation_and_ground_state": ["The learned potential PET-OMat, first guess at the structure, which DFT may not use (4 atoms): 8 s on 4 vCPUs (AMD EPYC).", "Our DFT code, r²SCAN single point, 8 runs: from 5 s (4 atoms, 5×5×5 k-mesh, spin-polarised) to 11 s (8 atoms, 216 k-points, spin-polarised, light settings) on 4 vCPUs (AMD EPYC), summing to 53 s.", "Our DFT code, r²SCAN relaxation, 2 runs (4 atoms, 5 steps): 6 s (432 k-points) and 10 s (13×13×13 k-mesh) on 4 vCPUs (AMD EPYC).", "Our DFT code, r²SCAN single point with band energies (4 atoms, 8×8×8 k-mesh, bands at 96 k-points): 7 s on 4 vCPUs (AMD EPYC).", "Together these used 5.6 vCPU-minutes."]}}